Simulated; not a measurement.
{"property": "binding energies and charge levels of a defect pair", "host": "SiGe, ordered as zinc blende (the real alloy is random)", "formula": "SiGe", "space_group": "F-43m", "defect": "P on a site of Ge next to an interstitial O", "symbol": "P_Ge–O_i", "method": "The defects' values and the gaps are calculated by DFT, and not measured. The main ones are the hybrid HSE06's, with r²SCAN's beside them where those were obtained. The program is the DFT code, a plane-wave PAW code, at 420 eV, with one mean-value k-point in each supercell. In every functional the cell is held at r²SCAN's lattice, and the host's sites and the distances between them are r²SCAN's. At each charge r²SCAN relaxed many starts in the small cell (sites, bonds made or broken, spins and random moves), and the best of those in the main cell. HSE06 then relaxed the best few at the charges that might be stable, with further starts where a carrier might settle on one atom. In the main cell the lowest states' energies add r²SCAN's change from that k-point to a 2×2×2 mesh. Charged cells have Kumagai and Oba's correction (Phys. Rev. B 89, 195205), by our own code, with the static permittivity. Band edges are the perfect crystal's in the same functional, a hybrid's from a coarse mesh plus r²SCAN's change to a fine one, and they aren't shifted to the measured gap. As a check of the size, r²SCAN's lowest structures were relaxed again in the large cell. There is no spin–orbit coupling, dispersion term or vibrational energy. Each run's spin is collinear and fixed. Open shells with no net spin were tried only on dangling bonds in a covalent crystal, or where some moments had turned over by themselves. Holes on separate anions were mostly tried only with parallel spins, so their net spin is undecided.", "known_error": "Against 60 measured levels of pairs, most of them in Si and none a deep one in an oxide, this method's HSE06 missed by 0.09 eV on average and by at most 0.42, so close levels or spins may be in the wrong order, and 14 of the 60 came out metastable or at or beyond a band's edge. Against 18 measured binding energies HSE06 missed by 0.21 eV on average and by at most 0.74, nearly always binding too strongly. Other functionals' values weren't checked against measurements. Levels in wide-gap oxides and nitrides are probably less sure, since they move with the share of exact exchange. The large cell moved about 95% of r²SCAN's levels and bindings by 0.09 eV or less, though it tends to move a layered host's further. Searching 61 defects again, with three times the random moves, found a lower state in HSE06 for 5 of them, by 0.2 to 0.5 eV, and at 7 of 183 stable charges.", "definitions": "The two parts are nearest neighbours of their kinds of site, and an interstitial lies beside its partner or on an atom beside it. A binding energy is the separate parts' energy less the pair's, so it's positive where they attract. At a fixed charge the parts share it in the cheapest way that their counted states allow, which may leave a hole (h⁺) or an electron (e⁻) to the crystal. At a given Fermi level each has its own stable charge, and electrons come and go at that level. A neutral defect is the lowest of its neutral state and its charged ones with their carriers given to the crystal, at the band's edge or self-trapped. Each charge has the lowest sites, shape and spin that were found for it, so a level may join states on unlike sites. Levels are thermodynamic. Stable charges, structures and unlabelled values are HSE06's. A level at or just beyond an edge is of a localised state, and may lie inside the real gap, above all where HSE06's is too narrow. Another functional's values are for the same charges, from its own valence band, and may lie outside its own gap. They're left out where no such state was obtained in it, or its lowest isn't counted. A state isn't counted if a carrier has over 30% of its weight spread on the far half of the atoms, so shallow, hydrogen-like levels are missing, and such a donor or acceptor shows as charged across the gap. Nor is one in which the host breaks down at an extreme charge, by joining its anions with more holes than the parts bring or by further atoms leaving their sites, though most that have a milder charge's shape do count, as do most pairs with v_O at +2. Such states weren't searched in full. A state's energy is its cell's less the perfect cell's, with its electrons exchanged at the valence band's top and no reservoir for its atoms. Its nearest atoms are in Å from its middle. An atom's moment is the spin in its share of the cell, which can be a neighbour's dangling bond's. A small v is a vacancy.", "notes_with_values_in_HSE06_unless_they_name_another_method": [], "band_gap_eV": {"HSE06": 1.1, "r2SCAN": 0.77}, "binding_energies": {"at_fixed_charge": [{"reaction": "P_Ge(+1) + O_i(0) → P_Ge–O_i(+1)", "binding_eV": {"HSE06": 0.32, "r2SCAN": 0.31, "r2SCAN_in_the_large_cell": 0.31}}, {"reaction": "P_Ge(+1) + O_i(0) + 2 e⁻ → P_Ge–O_i(-1)", "binding_eV": {"HSE06": 0.63}}], "by_fermi_level_in_HSE06": [{"fermi_level": "the valence band's top", "reaction": "P_Ge(+1) + O_i(0) → P_Ge–O_i(+1)", "binding_eV": {"HSE06": 0.32}}, {"fermi_level": "mid-gap", "reaction": "P_Ge(+1) + O_i(0) → P_Ge–O_i(+1)", "binding_eV": {"HSE06": 0.32}}, {"fermi_level": "the conduction band's bottom", "reaction": "P_Ge(+1) + O_i(0) + 2 e⁻ → P_Ge–O_i(-1)", "binding_eV": {"HSE06": 0.63}}], "between_neutral_defects_in_HSE06": {"binding_eV": {"HSE06": 0.33}, "with_their_carriers_in_the_crystal": ["P_Ge(+1)"]}}, "stable_charges_in_HSE06": [1, -1], "charge_transition_levels": [{"transition": "(+1/-1)", "above_valence_band_eV": {"HSE06": 0.94, "r2SCAN": 0.7, "r2SCAN_in_the_large_cell": 0.71}, "below_conduction_band_in_HSE06_eV": 0.16}], "levels_of_metastable_charges_between": [{"transition": "(+1/0)", "above_valence_band_eV": {"HSE06": 1.08, "r2SCAN": 0.82}, "below_conduction_band_in_HSE06_eV": 0.02}, {"transition": "(0/-1)", "above_valence_band_eV": {"HSE06": 0.79, "r2SCAN": 0.57}, "below_conduction_band_in_HSE06_eV": 0.3}], "parts_alone": {"P_Ge": {"stable_charges_in_HSE06": [1], "charge_transition_levels": []}, "O_i": {"stable_charges_in_HSE06": [0], "charge_transition_levels": []}}, "states": [{"method": "HSE06, with r²SCAN's change to the finer mesh in its energy", "charge": 1, "stable_for_fermi_levels_eV": [0.0, 0.94], "net_spin_μB": 0, "structure": "One P lies on a 4-fold site of Ge, with 4 Si at 2.30 to 2.36 Å and 1 O at 2.81 Å. One O lies between the sites, with 1 Si at 1.60 Å and 1 Ge at 1.79 Å. Those two atoms are 2.81 Å apart. Of the host's other atoms, these have drawn apart: Si–Ge from 2.40 to 3.25 Å.", "energy_eV": {"HSE06": 2972.483}, "of_which_Kumagai_Oba_correction_eV": 0.095, "nearest_atoms": ["P -0.10 1.00 0.98", "O 0.10 -1.00 -0.98", "Si 1.35 -0.29 -0.29", "Ge -0.46 -2.19 -2.20", "Si 1.24 2.32 2.30", "Si -1.48 -0.48 2.19", "Si -1.49 2.21 -0.50", "Si -1.66 -3.44 -0.59", "Si -1.66 -0.57 -3.46", "Ge 2.66 -1.88 0.92", "Ge 2.65 0.93 -1.89"], "next_state_found": {"method": "HSE06, with r²SCAN's change to the finer mesh in its energy", "higher_by_eV": {"HSE06": 0.03}, "net_spin_μB": 0, "structure": "One O lies between the sites, with 1 P at 1.57 Å and 1 Si at 1.65 Å. One P lies 0.43 Å from a 4-fold site of Ge, with 1 O at 1.57 Å and 3 Si at 2.32 Å. Those two atoms are 1.57 Å apart."}}, {"method": "HSE06, with r²SCAN's change to the finer mesh in its energy", "charge": 0, "stable_for_fermi_levels_eV": null, "net_spin_μB": 1, "structure": "One O lies between the sites, with 1 P at 1.59 Å and 1 Si at 1.64 Å. One P lies 0.51 Å from a 4-fold site of Ge, with 1 O at 1.59 Å and 3 Si at 2.31 Å. Those two atoms are 1.59 Å apart. Its largest moments, in μB, are 0.15 on P.", "energy_eV": {"HSE06": 2973.562}, "of_which_Kumagai_Oba_correction_eV": 0}, {"method": "HSE06, with r²SCAN's change to the finer mesh in its energy", "charge": -1, "stable_for_fermi_levels_eV": [0.94, 1.1], "net_spin_μB": 0, "structure": "One O lies between the sites, with 2 Si at 1.72 Å. One P lies on a 4-fold site of Ge, with 4 Si at 2.28 to 2.39 Å and 1 O at 2.58 Å. Those two atoms are 2.58 Å apart.", "energy_eV": {"HSE06": 2974.356}, "of_which_Kumagai_Oba_correction_eV": 0.082, "nearest_atoms": ["O -1.29 0.00 0.00", "P 1.29 0.00 0.00", "Si -0.53 -1.09 1.09", "Si -0.53 1.09 -1.09", "Si 2.48 -1.38 -1.38", "Si 2.48 1.37 1.37", "Si -3.15 1.41 1.41", "Si -3.15 -1.41 -1.41", "Ge -1.78 2.82 0.02", "Ge -1.78 0.01 2.83", "Ge -1.78 -0.02 -2.83", "Ge -1.78 -2.83 -0.02", "Ge -4.51 0.00 0.00"], "next_state_found": {"method": "HSE06, with r²SCAN's change to the finer mesh in its energy", "higher_by_eV": {"HSE06": 0.19}, "net_spin_μB": 0, "structure": "One O lies between the sites, with 2 Si at 1.69 to 1.77 Å. One P lies on a 4-fold site of Ge, with 3 Si at 2.31 Å. Those two atoms are 4.68 Å apart."}}], "search": {"charges_tried": [-3, -2, -1, 0, 1, 2, 3], "r2SCAN_relaxations_in_the_small_cell": 422, "r2SCAN_relaxations_in_the_main_cell": 23, "HSE06_relaxations": 9}, "host_crystal": {"lattice": "relaxed in r²SCAN", "primitive_cell_Å": ["2.7725 -2.7725 0.0000", "-2.7725 0.0000 -2.7724", "2.7725 2.7725 0.0000"], "atoms_Å": ["Ge 2.7725 2.7725 0.0000", "Si 1.3863 -1.3863 -1.3862"], "static_permittivity_in_r2SCAN_xx_yy_zz": [13.0, 13.0, 13.0], "supercells": {"small": {"atoms": 64, "nearest_image_Å": 11.1}, "main": {"atoms": 216, "nearest_image_Å": 16.6, "matrix": [[3, 6, 3], [3, 0, 3], [3, 0, -3]], "k_point": [0.23, -0.23, -0.25]}, "large": {"atoms": 512, "nearest_image_Å": 22.2}}}, "run_times": ["search of many r²SCAN relaxations, four at a time, in the small cell, 12 runs (64 to 65 atoms): 765 to 2,127 s each on 16 vCPUs (AMD EPYC, Intel Xeon).", "r²SCAN relaxation, in the main cell, 24 runs: 5 to 21 s each on one H100.", "HSE06 band edges, in the primitive cell (2 atoms): 12 s on 32 vCPUs (AMD EPYC).", "r²SCAN band edges, in the primitive cell, 2 runs (2 atoms): 7 to 19 s each on 32 vCPUs (AMD EPYC).", "HSE06 relaxation, in the main cell, 10 runs: 10 to 30 s each on one H100.", "r²SCAN single point, in the main cell on 2×2×2 k-points, 14 runs: 7 to 15 s each on one H100.", "r²SCAN single point, in the main cell, 6 runs: 4 to 6 s each on one H100.", "r²SCAN relaxation, in the large cell, 3 runs: 13 to 16 s each on one H100."]}